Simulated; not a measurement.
{"formula": "LiPtF6", "space_group": "P-31c", "property": "magnetic ground state among collinear orders", "method": {"name": "r²SCAN", "program": "dft", "known_error": "On oxides and halides that come out as metals without a U in our tests, it told rightly whether a magnet has a net moment or is an antiferromagnet in 25 of 44, and gave moments to 32 of 38 that have no magnetic order. Its competing phases and elements may have used any of our builds. Put on one zero, their energies agreed within 0.13 meV per atom in nine of ten, but about one magnetic run in fifty ended in another state."}, "notes": ["The moments are spins alone, and a site's is that within a sphere whose radius is about 0.4 of its atom's shortest bond.", "The values with spin–orbit coupling rest on a further run, with no atom moved and the spins started along c. All the others leave it out.", "The ground state's two gaps alone don't show whether spin–orbit coupling has inverted the bands.", "Without a U, r²SCAN can turn an insulating oxide or halide with moments into a metal.", "The magnetic orders were compared without spin–orbit coupling, which is strong on Pt, and can change which is lowest.", "r²SCAN can give a metal moments that are too large, or that the real one lacks, and can choose the wrong order."], "caution": "Some of these results are doubtful; see the notes after them.", "values": {"magnetic_order": "ferromagnetic", "kind_of_order_is_decided_in_this_method": true, "net_moment_μB_per_formula_unit": 1.0, "magnetisation_T": 0.12, "site_moments_μB": {"Pt": 0.36, "F": 0.08}, "spin_polarisation_at_fermi_level_percent": -100, "whole_band_gap_of_the_insulating_spin_eV": 3.41, "with_spin_orbit": {"sizes_of_spin_moments_μB": {"Pt": 0.16}, "net_spin_moment_μB_per_formula_unit": 0.38}, "without_it_on_the_same_k_points": {"sizes_of_spin_moments_μB": {"Pt": 0.36}, "net_spin_moment_μB_per_formula_unit": 1.0}, "list_of_orders": [{"order": "parallel spins", "energy_meV_per_magnetic_atom": 0}, {"order": "spins opposed in none of the Pt–Pt pairs at 4.58 Å and 1/3 at 4.90 Å", "energy_meV_per_magnetic_atom": 7.1}, {"order": "spins opposed in none of the Pt–Pt pairs at 4.58 Å and 2/3 at 4.90 Å", "energy_meV_per_magnetic_atom": 13.5}, {"order": "spins opposed in half of the Pt–Pt pairs at 4.58 Å and none at 4.90 Å", "energy_meV_per_magnetic_atom": 16.0}, {"order": "spins opposed in all of the Pt–Pt pairs at 4.58 Å and none at 4.90 Å", "energy_meV_per_magnetic_atom": 19.8}]}, "structure": {"cell": {"a": 4.895, "c": 9.162}, "sites": [["Li", "2c", "1/3", "2/3", 0.25], ["Pt", "2b", 0, 0, 0], ["F", "12i", 0.0137, 0.3213, 0.121]], "relaxed_in": "r²SCAN", "starting_structure": "a calculated one from the Alexandria database"}, "ground_state": {"method": "r²SCAN", "program": "dft", "energy_above_hull_meV_per_atom": 0}, "notes_on_the_results": {"notes": ["By their coarse meshes of k-points, the list's energies can be several meV off.", "The polarisation is averaged over about 0.1 eV, and is negative since it favours the minority spin.", "This is the lowest state found from 13 collinear starts. The list's distances and energies, per Pt, are from rougher runs with fewer k-points, on the structure relaxed from parallel spins. With the two compared states relaxed and with the full k-points, the best other state of short period (spins opposed in none of the pairs at 4.58 Å and 2/3 at 4.90 Å) lies 11.6 meV per Pt higher. An order that turns over less often, as with two layers up and two down, or unevenly, as with one spin in four, lies closer to parallel spins, at +7.2 meV per Pt with the full k-points, but isn't counted as the best other state. The list leaves out further states, from +22 up.", "The Pt ions lie on a symmetry axis and, by a rough count from the net moment, may have their d level partly filled. Uniform strains that split it led to no clearly lower state, but no run started from a Jahn–Teller distortion that alternates from ion to ion. So r²SCAN could have missed a gap that needs such a distortion, or an order of the orbitals or charges.", "It is a half-metal, with its gap in the majority spin."]}}